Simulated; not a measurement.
{"formula": "Hf2Ag", "space_group": "I4/mmm", "property": "optical response and colour of a metal", "method": {"name": "r²SCAN", "program": "dft", "known_error": "In our tests on 21 metals, its reflectance near 633 nm missed the measured one by 4 percentage points in the median, but by 19 to 28 in copper, TiN and AuAl₂, and in an earlier test by 38 in VN."}, "notes": ["The spectrum is that of independent particles, without local fields or spin–orbit coupling. The free electrons' damping isn't calculated, but taken as 0.1 eV. The transitions between bands are smeared by 0.1 eV, and their lifetimes, which would smooth peaks and dips, are left out.", "A reflectance is a flat surface's at normal incidence, and the colour is that of its mirror reflection in daylight. They and ε are means over polarisations. The film is free-standing and has that mean ε, and the sunlight is AM1.5G. The sphere is far smaller than the wavelength, and a value for a range is a mean over photon energy. The dip is the lowest clear local minimum from 390 to 750 nm, and its place is only rough.", "r²SCAN puts the filled d bands of Ag too high, so any transitions from them begin too low, in a true metal by some tenths of an eV.", "The lowest plasmon is taken as the first energy at which ε₁ rises through zero with an ε₂ under 2, or under 5 if that zero is sharp. The strongest peak of energy loss can lie far higher. Over 8 eV ε₁ often grazes zero, so the plasmon can be many eV wide, and another zero could have counted. Its energy hasn't been tested against measurement."], "structure": {"cell": {"a": 3.206, "c": 11.943}, "sites": [["Hf", "4e", 0, 0, 0.3353], ["Ag", "2a", 0, 0, 0]], "relaxed_in": "r²SCAN", "starting_structure": "a calculated one from the Materials Project"}, "values": {"unscreened_plasma_energy_of_free_electrons_eV": 3.66, "least_unscreened_plasma_energy_over_polarisations_eV": 3.44, "polarisation_of_plasmon_and_onset": "none, as they are those of the mean ε", "lowest_plasmon_eV": 13.48, "interband_onset_eV": null, "reflectance_percent": {"450 nm": 53, "550 nm": 48, "633 nm": 54, "650 nm": 55}, "permittivity_at_633_nm": {"ε1": 0.37, "ε2": 19}, "dip_in_reflectance": {"wavelength_nm": 570, "reflectance_percent": 46}, "interband_ε2": {"0.5 eV": 22, "0.75 eV": 34, "1 eV": 37, "1.25 eV": 25, "1.5 eV": 27, "2 eV": 18, "3 eV": 20, "5 eV": 6.1}, "colour_CIELAB": {"L*": 76, "a*": 3, "b*": -4, "C*": 5}, "sunlight_absorbed_by_an_opaque_piece_percent": 45, "daylight_through_a_10_nm_film_percent": 24, "width_of_hyperbolic_range_eV": 0.0, "absorption_of_a_small_sphere_in_water_um2_per_um3": {"400 to 700 nm": 12, "700 to 1350 nm": 4.7}, "mean_interband_ε2_from_800_to_2500_nm": 30}, "ground_state": {"method": "r²SCAN", "program": "dft", "energy_above_hull_meV_per_atom": 0, "magnetic_order": "none"}, "notes_on_the_results": {"notes": ["The free electrons' plasma energy is 3.66 eV (3.8 across c and 3.4 along c). The mean ε₁ first rises through zero at 0.49 eV, but with an ε₂ of 31 that is too damped to count as a plasmon. The lowest zero that is sharp, or has little loss, is the plasmon at 13.48 eV.", "Up to 8 eV, the mean ε₂ of the transitions between bands has local peaks of 37 at 0.9 eV, 23 at 2.5 eV and 8.4 at 5.6 eV. It is already over 1 at 0.3 eV, the lowest energy that is looked at, so no onset is given. A clear window, in which it stays under 1 just above the plasmon, is looked for only where the plasmon lies under 5 eV.", "At 633 nm, by axis, ε is 4.8 + 20i across c and −8.4 + 19i along c. Depending on the polarisation, it reflects 50% across c and 63% along c, a contrast of 13 points.", "Between 0.5 and 5 eV, a small sphere of it in water absorbs with its most prominent peak at 4.24 eV, where its cross-section for each volume is 74 μm² per μm³ and ε is −2.5 + 5.8i for the polarisation that absorbs most. The sphere's plasmon needs ε₁ near −3.5 and a small ε₂.", "From 5.58 eV to 6.23 eV, ε₁ is negative for one polarisation and positive for another, and that is the widest of several such stretches. But to count as hyperbolic it has to be larger in size than ε₂ in both, and no such range is 0.05 eV wide. Within that stretch it comes nearest at 6.08 eV, where ε is −1.8 + 6.3i across c and 0.77 + 7.6i along c."]}, "run_times": {"this_property": ["r²SCAN single point with independent-particle optics (3 atoms, 1,125 k-points, 29 empty bands): 3.3 min on 4 vCPUs (AMD EPYC)."]}}